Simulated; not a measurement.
{"material": "WIr on Si(001)", "family": "metallic compounds on silicon and germanium", "design": {"semiconductor": "Si", "face": "(001)", "contact": "WIr"}, "name": "WIr on Si(001)", "semiconductor": "Si", "semiconductor_face": "(001)", "contact": "WIr", "contact_structure": "relaxed from COD 1523681", "contact_space_group": "Pmma", "spin": "none, so any magnetic order is left out", "terminating_element": null, "segregated_element": null, "method": "Periodic cells of alternating semiconductor and contact, each with two interfaces and its own orientation of the contact, which takes the strain. The learned potential PET-MAD chose each cell's endings and arrangement. Our DFT code then relaxed all but the semiconductor's middle in r²SCAN (PAW, 480 eV). A barrier joins r²SCAN's Fermi level to the bulk's HSE06 band edges through the electrostatic potential in that middle, with spin–orbit coupling in the valence edge. It and the interface energy are means of the cell's two interfaces. The interface energy is against the bulk semiconductor and the strained contact, whose strain energy is the learned potential's, at the chemical potentials given, which are in the middle of any range that is left free, and against the pure element for any added atoms. That with no reservoir has each cell at the potentials that favour it least, of those that the two crystals allow. A relaxation has settled once its forces are under 0.12 eV/Å and the next step promises under 0.03 eV, or once they are under 0.35 eV/Å and two steps have gained under 0.03 eV.", "check_against_measurements": {"summary": "This method failed its comparison with measurements on such contacts. Against published barriers of 12 compound contacts on Si and Ge, half of them sputtered nitrides and most with one reading, it was 0.30 eV off (root mean square). The difference between two contacts was 0.36 eV off, which is worse than the 0.26 eV of predicting none, and had the right sign in only 7 of 18 pairs that differ by 0.2 eV or more. Three of the nitrides, including the worst miss, had an amorphous layer at the interface, which the calculation lacks, but it fails without them too. SiGe and interface energies are unchecked. So these values are this method's, and aren't known to be a real contact's.", "properties": {}}, "notes": ["every interface is clean and at 0 K; the search lets the outer 3 to 4 Å of each crystal mix, which for a reactive metal can take up most or all of the contact, as that may be only 11 Å thick", "the search is short and can miss the lowest arrangement, and the barriers have no image lowering or band bending", "the k-mesh is shifted to leave out the zone's centre, so states at a band's very edge aren't sampled; a negative barrier means that the Fermi level lies in the band, and its size is rough", "VASP supplied the band edges' small steps from the k-mesh to the true extrema, and the spin–orbit shift"], "caution": "Some of these results are doubtful; see the notes after them.", "electron_barrier_eV": 0.62, "hole_barrier_eV": 0.5, "hse06_band_gap_eV": 1.12, "interface_energy_J_per_m2": -0.02, "interface_energy_with_no_reservoir_J_per_m2": 0.42, "values_are": "means over the cells", "cells_without_a_result": 0, "barrier_standard_error_eV": 0.08, "barrier_standard_error_is": "from the 0.14 eV by which such a contact's cells usually scatter", "chemical_potentials_against_the_elements_eV": {"Si": 0.0, "W": -0.3, "Ir": -0.3}, "cells": [{"contact_face": "(001)", "contact_strains_percent": [1.8, -1.7], "area_angstrom2": 74.0, "formula": "Ir38Si92W24", "electron_barrier_eV": 0.7, "hole_barrier_eV": 0.42, "interface_energy_J_per_m2": -0.18, "rough_electron_barriers_at_the_semiconductors_upper_and_lower_faces_from_the_field_in_its_middle_eV": [0.58, 0.81], "k_mesh": [6, 2, 1], "largest_force_eV_per_angstrom": 0.063, "relaxation_settled": true, "thickest_mixed_layer_angstrom": 2.4, "contact_atoms": 62, "contact_atoms_over_3.6_angstrom_from_the_semiconductors": 25, "structure_from_the_learned_potential": {"lattice_angstrom": [[3.846, 3.846, 0.0], [-11.539, 7.693, 0.0], [-1.288, -1.935, 35.989]], "species": ["W", "W", "W", "W", "W", "W", "Ir", "Ir", "Ir", "Ir", "Ir", "Ir", "Si", "Ir", "Ir", "Ir", "Ir", "Si", "Si", "Si", "Ir", "Si", "Si", "Si", "Ir", "Si", "Si", "Si", "Si", "Ir", "Si", "Si", "Si", "Si", "Si", "Si", "Si", "Si", "Si", "Si", "Si", "Si", "Si", "Si", "Si", "Si", "Si", "Si", "Si", "Si", "Si", "Si", "Si", "Si", "Si", "Si", "Si", "Si", "Si", "Si", "Si", "Si", "Si", "Si", "Si", "Si", "Si", "Si", "Si", "Si", "Si", "Si", "Si", "Si", "Si", "Si", "Si", "Si", "Si", "Si", "Si", "Si", "Si", "Si", "Si", "Si", "Si", "Si", "Si", "Si", "Si", "Si", "Si", "Si", "Si", "Si", "Si", "Si", "Si", "Si", "Si", "Si", "Si", "Ir", "Si", "Si", "Ir", "Si", "Si", "Si", "Si", "Si", "Ir", "Si", "Ir", "Ir", "Ir", "Ir", "Ir", "Ir", "Ir", "Ir", "Ir", "Ir", "W", "W", "W", "W", "W", "W", "W", "W", "W", "W", "W", "W", "Ir", "Ir", "Ir", "Ir", "Ir", "Ir", "Ir", "Ir", "Ir", "Ir", "Ir", "Ir", "W", "W", "W", "W", "W", "W"], "cartesian_positions_angstrom": [[2.755, 3.903, -14.866], [0.812, 1.943, -14.86], [-5.566, 8.412, -14.91], [-7.481, 6.496, -14.887], [-2.355, 5.194, -14.865], [-4.278, 3.275, -14.831], [-3.02, 7.796, -14.267], [-10.03, 7.094, -14.148], [-1.679, 2.682, -14.104], [-4.863, 5.836, -14.157], [0.203, 4.598, -14.026], [-8.143, 9.064, -14.01], [1.683, 2.79, -12.597], [-6.424, 7.369, -12.448], [-4.523, 9.355, -12.439], [-1.659, 6.327, -12.396], [-0.055, 0.728, -12.274], [-2.342, 1.685, -12.175], [-5.91, 4.904, -12.233], [-4.048, 7.007, -12.054], [-3.252, 3.983, -11.987], [-6.904, 9.859, -12.012], [-8.996, 7.91, -12.011], [-0.875, 4.121, -11.893], [1.125, 3.934, -10.555], [-0.103, 6.177, -10.303], [-3.746, 5.576, -10.21], [-7.684, 6.29, -10.192], [-0.012, 1.809, -10.158], [-7.7, 8.715, -10.169], [-9.494, 9.609, -8.938], [-5.837, 9.614, -8.914], [-5.739, 5.763, -8.895], [-1.932, 1.926, -8.816], [-1.909, 5.868, -8.789], [-5.725, 7.702, -7.526], [-9.643, 7.685, -7.512], [1.925, 3.822, -7.492], [-1.914, 3.891, -7.49], [-5.806, 3.912, -7.443], [3.848, 3.852, -6.116], [-3.862, 7.697, -6.094], [-7.685, 7.689, -6.161], [0.004, 3.832, -6.13], [-3.848, 3.858, -6.127], [0.0, 1.923, -4.76], [-7.693, 5.77, -4.76], [-7.693, 9.616, -4.76], [0.0, 5.77, -4.76], [-3.846, 5.77, -4.76], [-5.77, 9.616, -3.4], [-1.923, 5.77, -3.4], [-5.77, 5.77, -3.4], [1.923, 1.923, -3.4], [-1.923, 1.923, -3.4], [-9.616, 7.693, -2.04], [-1.923, 7.693, -2.04], [-5.77, 7.693, -2.04], [1.923, 3.846, -2.04], [-1.923, 3.846, -2.04], [-3.846, 7.693, -0.68], [0.0, 3.846, -0.68], [-3.846, 3.846, -0.68], [-7.693, 7.693, -0.68], [3.846, 3.846, -0.68], [-7.693, 5.77, 0.68], [0.0, 5.77, 0.68], [-3.846, 5.77, 0.68], [-7.693, 9.616, 0.68], [0.0, 1.923, 0.68], [-1.923, 5.77, 2.04], [1.923, 1.923, 2.04], [-1.923, 1.923, 2.04], [-5.77, 5.77, 2.04], [-5.77, 9.616, 2.04], [-1.923, 7.693, 3.4], [1.923, 3.846, 3.4], [-1.923, 3.846, 3.4], [-5.77, 7.693, 3.4], [-9.616, 7.693, 3.4], [0.0, 3.846, 4.76], [-7.693, 7.693, 4.76], [3.846, 3.846, 4.76], [-3.846, 3.846, 4.76], [-3.846, 7.693, 4.76], [-0.01, 5.78, 6.095], [-7.686, 9.612, 6.125], [0.047, 1.93, 6.148], [-3.878, 5.76, 6.135], [-7.733, 5.761, 6.116], [-1.93, 1.966, 7.431], [-1.922, 5.803, 7.456], [-5.836, 5.705, 7.484], [-5.8, 9.57, 7.537], [-9.548, 9.631, 7.584], [-1.864, 3.892, 8.777], [-5.797, 7.594, 8.812], [2.069, 3.97, 8.879], [-2.018, 7.656, 8.908], [-9.441, 7.635, 8.928], [-7.616, 10.122, 9.831], [-3.83, 4.336, 9.996], [0.073, 3.461, 10.088], [0.273, 0.962, 10.117], [-4.051, 7.457, 10.374], [-7.568, 7.385, 10.46], [-1.788, 7.277, 11.436], [1.476, 2.011, 11.931], [-5.218, 8.834, 11.868], [-3.346, 2.911, 11.929], [-1.524, 4.948, 11.943], [-6.418, 5.744, 11.913], [-4.04, 5.692, 11.958], [3.351, 3.905, 12.066], [-7.607, 9.204, 12.054], [-9.512, 7.294, 12.196], [-1.048, 2.555, 12.224], [0.9, 4.407, 12.276], [-5.843, 7.427, 13.739], [-7.832, 5.584, 13.847], [-0.754, 6.162, 13.916], [-2.662, 4.208, 13.945], [0.518, 1.052, 14.026], [2.451, 2.933, 14.042], [-5.234, 4.899, 14.544], [-3.303, 6.83, 14.551], [-6.512, 9.991, 14.636], [-8.422, 8.072, 14.651], [-0.115, 3.598, 14.711], [-2.041, 1.667, 14.726], [3.415, 3.906, 16.381], [-3.628, 3.267, 16.328], [-6.83, 6.48, 16.255], [1.494, 1.984, 16.392], [-1.706, 5.193, 16.316], [-4.908, 8.404, 16.232], [0.848, 4.556, 17.085], [-2.35, 7.765, 16.971], [-9.396, 7.111, 17.025], [-1.074, 2.636, 17.088], [-4.272, 5.844, 16.944], [-7.472, 9.036, 17.043], [2.447, 2.937, 18.784], [-0.757, 6.157, 18.741], [-7.8, 5.508, 18.686], [0.526, 1.012, 18.771], [-2.678, 4.238, 18.752], [-5.871, 7.432, 18.694], [-2.026, 1.678, 19.482], [-5.238, 4.876, 19.385], [-8.437, 8.062, 19.461], [-0.109, 3.608, 19.506], [-3.311, 6.8, 19.414], [-6.502, 9.987, 19.468]]}, "structure_relaxed_in_r2scan": {"lattice_angstrom": [[3.846, 3.846, 0.0], [-11.539, 7.693, 0.0], [-1.302, -1.897, 35.987]], "species": ["W", "W", "W", "W", "W", "W", "Ir", "Ir", "Ir", "Ir", "Ir", "Ir", "Si", "Ir", "Ir", "Ir", "Ir", "Si", "Si", "Si", "Ir", "Si", "Si", "Si", "Ir", "Si", "Si", "Si", "Si", "Ir", "Si", "Si", "Si", "Si", "Si", "Si", "Si", "Si", "Si", "Si", "Si", "Si", "Si", "Si", "Si", "Si", "Si", "Si", "Si", "Si", "Si", "Si", "Si", "Si", "Si", "Si", "Si", "Si", "Si", "Si", "Si", "Si", "Si", "Si", "Si", "Si", "Si", "Si", "Si", "Si", "Si", "Si", "Si", "Si", "Si", "Si", "Si", "Si", "Si", "Si", "Si", "Si", "Si", "Si", "Si", "Si", "Si", "Si", "Si", "Si", "Si", "Si", "Si", "Si", "Si", "Si", "Si", "Si", "Si", "Si", "Si", "Si", "Si", "Ir", "Si", "Si", "Ir", "Si", "Si", "Si", "Si", "Si", "Ir", "Si", "Ir", "Ir", "Ir", "Ir", "Ir", "Ir", "Ir", "Ir", "Ir", "Ir", "W", "W", "W", "W", "W", "W", "W", "W", "W", "W", "W", "W", "Ir", "Ir", "Ir", "Ir", "Ir", "Ir", "Ir", "Ir", "Ir", "Ir", "Ir", "Ir", "W", "W", "W", "W", "W", "W"], "cartesian_positions_angstrom": [[2.804, 3.891, -14.891], [0.836, 1.922, -14.861], [-5.532, 8.391, -14.903], [-7.44, 6.484, -14.867], [-2.32, 5.174, -14.862], [-4.255, 3.236, -14.82], [-2.991, 7.76, -14.242], [-10.018, 7.09, -14.17], [-1.642, 2.626, -14.113], [-4.832, 5.808, -14.154], [0.239, 4.53, -14.005], [-8.127, 9.036, -14.005], [1.782, 2.836, -12.606], [-6.358, 7.351, -12.405], [-4.484, 9.381, -12.419], [-1.65, 6.264, -12.364], [-0.042, 0.656, -12.241], [-2.348, 1.68, -12.174], [-5.855, 4.878, -12.229], [-4.001, 7.038, -12.025], [-3.286, 3.982, -11.972], [-6.856, 9.816, -12.055], [-9.057, 7.928, -11.986], [-0.881, 4.046, -11.893], [1.146, 3.907, -10.541], [-0.111, 6.127, -10.317], [-3.758, 5.563, -10.187], [-7.71, 6.367, -10.219], [-0.016, 1.831, -10.176], [-7.691, 8.763, -10.177], [-9.48, 9.608, -8.915], [-5.85, 9.636, -8.897], [-5.775, 5.77, -8.908], [-1.926, 1.899, -8.82], [-1.912, 5.844, -8.79], [-5.739, 7.709, -7.525], [-9.666, 7.683, -7.492], [1.938, 3.808, -7.472], [-1.921, 3.87, -7.486], [-5.812, 3.909, -7.454], [3.844, 3.852, -6.094], [-3.871, 7.693, -6.098], [-7.693, 7.692, -6.162], [0.003, 3.831, -6.128], [-3.858, 3.859, -6.128], [0.0, 1.923, -4.76], [-7.693, 5.77, -4.76], [-7.693, 9.616, -4.76], [0.0, 5.77, -4.76], [-3.846, 5.77, -4.76], [-5.77, 9.616, -3.4], [-1.923, 5.77, -3.4], [-5.77, 5.77, -3.4], [1.923, 1.923, -3.4], [-1.923, 1.923, -3.4], [-9.616, 7.693, -2.04], [-1.923, 7.693, -2.04], [-5.77, 7.693, -2.04], [1.923, 3.846, -2.04], [-1.923, 3.846, -2.04], [-3.846, 7.693, -0.68], [0.0, 3.846, -0.68], [-3.846, 3.846, -0.68], [-7.693, 7.693, -0.68], [3.846, 3.846, -0.68], [-7.693, 5.77, 0.68], [0.0, 5.77, 0.68], [-3.846, 5.77, 0.68], [-7.693, 9.616, 0.68], [0.0, 1.923, 0.68], [-1.923, 5.77, 2.04], [1.923, 1.923, 2.04], [-1.923, 1.923, 2.04], [-5.77, 5.77, 2.04], [-5.77, 9.616, 2.04], [-1.923, 7.693, 3.4], [1.923, 3.846, 3.4], [-1.923, 3.846, 3.4], [-5.77, 7.693, 3.4], [-9.616, 7.693, 3.4], [0.0, 3.846, 4.76], [-7.693, 7.693, 4.76], [3.846, 3.846, 4.76], [-3.846, 3.846, 4.76], [-3.846, 7.693, 4.76], [-0.017, 5.783, 6.089], [-7.687, 9.614, 6.138], [0.037, 1.933, 6.149], [-3.886, 5.756, 6.12], [-7.755, 5.761, 6.114], [-1.946, 1.976, 7.429], [-1.94, 5.787, 7.44], [-5.851, 5.693, 7.462], [-5.808, 9.582, 7.588], [-9.559, 9.659, 7.581], [-1.857, 3.894, 8.785], [-5.765, 7.562, 8.808], [2.081, 3.998, 8.879], [-2.016, 7.648, 8.867], [-9.369, 7.677, 8.955], [-7.581, 10.083, 9.779], [-3.85, 4.328, 9.944], [0.078, 3.438, 10.088], [0.299, 0.937, 10.078], [-4.051, 7.445, 10.399], [-7.509, 7.355, 10.518], [-1.781, 7.234, 11.359], [1.51, 2.021, 11.89], [-5.198, 8.819, 11.888], [-3.33, 2.923, 11.918], [-1.506, 4.94, 11.924], [-6.388, 5.683, 11.958], [-4.014, 5.637, 11.93], [3.341, 3.923, 12.045], [-7.576, 9.226, 12.038], [-9.469, 7.292, 12.101], [-1.039, 2.568, 12.197], [0.912, 4.407, 12.233], [-5.818, 7.423, 13.755], [-7.822, 5.608, 13.85], [-0.751, 6.167, 13.893], [-2.655, 4.215, 13.945], [0.555, 1.043, 13.989], [2.468, 2.943, 14.032], [-5.208, 4.9, 14.578], [-3.294, 6.814, 14.582], [-6.502, 10.006, 14.616], [-8.405, 8.075, 14.624], [-0.108, 3.589, 14.678], [-2.024, 1.665, 14.711], [3.437, 3.917, 16.351], [-3.622, 3.273, 16.322], [-6.821, 6.485, 16.284], [1.501, 1.995, 16.374], [-1.695, 5.194, 16.311], [-4.895, 8.415, 16.235], [0.861, 4.563, 17.088], [-2.335, 7.768, 16.996], [-9.389, 7.127, 17.027], [-1.061, 2.637, 17.076], [-4.258, 5.85, 16.974], [-7.454, 9.045, 17.035], [2.463, 2.952, 18.76], [-0.742, 6.164, 18.743], [-7.777, 5.516, 18.692], [0.546, 1.022, 18.756], [-2.666, 4.252, 18.734], [-5.85, 7.445, 18.694], [-2.011, 1.689, 19.456], [-5.22, 4.884, 19.392], [-8.411, 8.078, 19.445], [-0.105, 3.616, 19.496], [-3.296, 6.805, 19.436], [-6.498, 9.994, 19.452]]}}, {"contact_face": "(001)", "contact_strains_percent": [3.9, -1.0], "area_angstrom2": 88.8, "formula": "Ir44Si115W28", "electron_barrier_eV": 0.6, "hole_barrier_eV": 0.52, "interface_energy_J_per_m2": -0.01, "k_mesh": [6, 2, 1], "largest_force_eV_per_angstrom": 0.08, "relaxation_settled": true, "thickest_mixed_layer_angstrom": 1.8, "contact_atoms": 72, "contact_atoms_over_3.6_angstrom_from_the_semiconductors": 30, "structure_from_the_learned_potential": {"lattice_angstrom": [[3.846, 3.846, 0.0], [-11.539, 11.539, 0.0], [1.155, -3.814, 37.319]], "species": ["W", "W", "W", "W", "W", "W", "W", "Ir", "Ir", "Ir", "Ir", "Ir", "Ir", "Ir", "Si", "Ir", "Ir", "Si", "Ir", "Ir", "Ir", "Si", "Si", "Si", "Si", "Ir", "Ir", "Ir", "Si", "Si", "Si", "Si", "Si", "Si", "Si", "Si", "Si", "Si", "Si", "Si", "Si", "Si", "Si", "Si", "Si", "Si", "Si", "Si", "Si", "Si", "Si", "Si", "Si", "Si", "Si", "Si", "Si", "Si", "Si", "Si", "Si", "Si", "Si", "Si", "Si", "Si", "Si", "Si", "Si", "Si", "Si", "Si", "Si", "Si", "Si", "Si", "Si", "Si", "Si", "Si", "Si", "Si", "Si", "Si", "Si", "Si", "Si", "Si", "Si", "Si", "Si", "Si", "Si", "Si", "Si", "Si", "Si", "Si", "Si", "Si", "Si", "Si", "Si", "Si", "Si", "Si", "Si", "Si", "Si", "Si", "Si", "Si", "Si", "Si", "Si", "Si", "Si", "Si", "Si", "Si", "Si", "Si", "Si", "Si", "Si", "Si", "Si", "Si", "Si", "Si", "Ir", "Ir", "Ir", "Ir", "Ir", "Si", "Si", "Ir", "Si", "Si", "Si", "Si", "Ir", "Ir", "Si", "Ir", "Ir", "Ir", "Ir", "Ir", "Ir", "Ir", "W", "W", "W", "W", "W", "W", "W", "W", "W", "W", "W", "W", "W", "W", "Ir", "Ir", "Ir", "Ir", "Ir", "Ir", "Ir", "Ir", "Ir", "Ir", "Ir", "Ir", "Ir", "Ir", "W", "W", "W", "W", "W", "W", "W"], "cartesian_positions_angstrom": [[-6.518, 11.375, -14.745], [-4.759, 6.417, -14.734], [-1.993, 5.883, -14.738], [0.738, 5.327, -14.655], [-9.181, 11.899, -14.6], [-3.629, 10.854, -14.62], [-0.372, 0.919, -14.582], [-0.145, 7.808, -14.111], [-2.886, 8.267, -13.987], [-1.178, 3.461, -13.931], [-7.22, 13.796, -13.899], [-8.354, 9.434, -13.896], [-5.594, 8.989, -13.885], [1.536, 2.851, -13.851], [-5.421, 11.116, -12.471], [-3.434, 5.989, -12.306], [-0.666, 5.751, -12.263], [-5.831, 5.854, -12.301], [-10.511, 12.144, -12.21], [2.13, 5.167, -12.2], [-7.732, 11.543, -12.095], [-2.769, 3.628, -12.111], [-8.48, 14.495, -11.974], [-4.641, 8.036, -11.918], [0.277, 3.659, -11.878], [-7.111, 7.822, -11.804], [-9.596, 9.635, -11.404], [-2.545, 8.053, -10.788], [-7.432, 9.799, -10.478], [0.027, 1.935, -10.359], [-7.884, 13.054, -10.269], [-3.761, 10.022, -10.197], [-3.834, 5.094, -10.109], [-0.121, 6.444, -10.043], [-9.606, 9.623, -8.984], [-1.92, 1.968, -8.937], [-5.716, 9.723, -8.875], [-9.682, 13.421, -8.824], [-1.979, 5.798, -8.743], [-1.872, 9.476, -8.767], [-5.769, 7.72, -7.59], [1.932, 3.875, -7.55], [-9.643, 11.489, -7.518], [-5.761, 11.614, -7.514], [-1.852, 3.826, -7.463], [-1.977, 7.657, -7.327], [-7.678, 7.704, -6.156], [-7.698, 11.544, -6.148], [-3.808, 3.834, -6.105], [-3.926, 7.694, -6.09], [-11.552, 11.533, -6.137], [0.049, 3.849, -6.116], [-7.693, 9.616, -4.76], [-7.693, 13.462, -4.76], [-3.846, 5.77, -4.76], [-3.846, 9.616, -4.76], [0.0, 1.923, -4.76], [0.0, 5.77, -4.76], [-5.77, 5.77, -3.4], [-5.77, 9.616, -3.4], [-1.923, 1.923, -3.4], [-1.923, 5.77, -3.4], [-9.616, 9.616, -3.4], [-9.616, 13.462, -3.4], [-5.77, 7.693, -2.04], [-5.77, 11.539, -2.04], [-1.923, 3.846, -2.04], [-1.923, 7.693, -2.04], [-9.616, 11.539, -2.04], [1.923, 3.846, -2.04], [-3.846, 3.846, -0.68], [-3.846, 7.693, -0.68], [-11.539, 11.539, -0.68], [0.0, 3.846, -0.68], [-7.693, 7.693, -0.68], [-7.693, 11.539, -0.68], [-3.846, 5.77, 0.68], [-3.846, 9.616, 0.68], [0.0, 1.923, 0.68], [0.0, 5.77, 0.68], [-7.693, 9.616, 0.68], [-7.693, 13.462, 0.68], [-1.923, 1.923, 2.04], [-1.923, 5.77, 2.04], [-9.616, 9.616, 2.04], [-9.616, 13.462, 2.04], [-5.77, 5.77, 2.04], [-5.77, 9.616, 2.04], [-1.923, 3.846, 3.4], [-1.923, 7.693, 3.4], [-9.616, 11.539, 3.4], [1.923, 3.846, 3.4], [-5.77, 7.693, 3.4], [-5.77, 11.539, 3.4], [-11.539, 11.539, 4.76], [0.0, 3.846, 4.76], [-7.693, 7.693, 4.76], [-7.693, 11.539, 4.76], [-3.846, 3.846, 4.76], [-3.846, 7.693, 4.76], [0.07, 1.933, 6.102], [-0.043, 5.767, 6.093], [-7.714, 9.616, 6.148], [-7.659, 13.469, 6.131], [-3.865, 5.762, 6.126], [-3.881, 9.606, 6.14], [-1.912, 1.945, 7.323], [-1.948, 9.562, 7.486], [-1.952, 5.744, 7.501], [-9.55, 13.48, 7.515], [-5.806, 9.581, 7.532], [-9.621, 9.675, 7.561], [2.027, 3.968, 8.726], [-1.965, 3.748, 8.776], [-5.819, 11.548, 8.863], [-5.806, 7.594, 8.891], [-1.951, 7.653, 8.894], [-9.573, 11.622, 8.997], [0.063, 3.828, 9.921], [-3.927, 11.389, 10.206], [0.012, 7.541, 10.218], [-3.884, 7.555, 10.271], [-0.021, 0.277, 10.267], [-7.63, 11.532, 10.387], [-0.182, 5.504, 11.494], [-8.302, 13.838, 11.518], [-7.655, 9.485, 11.545], [-4.263, 9.478, 11.61], [-3.588, 5.565, 11.595], [0.93, 2.705, 11.768], [-0.231, 0.788, 12.638], [-7.381, 12.09, 12.79], [-1.822, 5.098, 13.182], [-6.079, 9.515, 13.285], [0.906, 4.524, 13.473], [-5.472, 7.278, 13.57], [-2.386, 7.353, 13.556], [-8.799, 9.869, 13.602], [0.549, 6.938, 13.573], [-9.618, 12.141, 13.578], [-4.766, 11.39, 13.638], [-0.813, 2.882, 13.617], [-4.493, 5.121, 13.777], [-3.356, 9.496, 13.807], [-7.394, 14.198, 13.862], [0.545, 1.834, 15.333], [-3.903, 7.294, 15.507], [-1.104, 6.744, 15.51], [-6.712, 7.835, 15.548], [-8.29, 12.768, 15.522], [-2.206, 2.33, 15.567], [-5.629, 12.18, 15.678], [2.455, 3.716, 16.15], [-7.474, 10.276, 16.236], [-0.309, 4.276, 16.174], [-3.054, 4.833, 16.196], [-4.737, 9.731, 16.244], [-10.153, 10.871, 16.233], [-1.975, 9.21, 16.254], [-8.063, 8.095, 17.924], [-5.298, 7.558, 17.896], [-6.973, 12.467, 17.946], [-0.829, 2.082, 17.841], [-9.663, 13.07, 17.842], [0.241, 6.494, 17.877], [-2.53, 7.014, 17.875], [-3.368, 9.477, 18.605], [-4.434, 5.094, 18.586], [-6.121, 10.021, 18.635], [-7.74, 14.979, 18.556], [-8.858, 10.574, 18.607], [1.069, 4.001, 18.509], [-1.688, 4.547, 18.561], [-6.657, 7.831, 20.3], [-3.894, 7.281, 20.299], [-5.556, 12.235, 20.338], [0.511, 1.782, 20.241], [-8.294, 12.768, 20.31], [-2.254, 2.341, 20.237], [-1.163, 6.74, 20.278], [-4.691, 9.778, 21.029], [-1.983, 9.166, 20.997], [-7.467, 10.306, 21.063], [2.413, 3.701, 20.961], [-10.218, 10.86, 21.024], [-0.356, 4.247, 20.926], [-3.081, 4.835, 21.024]]}, "structure_relaxed_in_r2scan": {"lattice_angstrom": [[3.846, 3.846, 0.0], [-11.539, 11.539, 0.0], [1.203, -3.795, 37.27]], "species": ["W", "W", "W", "W", "W", "W", "W", "Ir", "Ir", "Ir", "Ir", "Ir", "Ir", "Ir", "Si", "Ir", "Ir", "Si", "Ir", "Ir", "Ir", "Si", "Si", "Si", "Si", "Ir", "Ir", "Ir", "Si", "Si", "Si", "Si", "Si", "Si", "Si", "Si", "Si", "Si", "Si", "Si", "Si", "Si", "Si", "Si", "Si", "Si", "Si", "Si", "Si", "Si", "Si", "Si", "Si", "Si", "Si", "Si", "Si", "Si", "Si", "Si", "Si", "Si", "Si", "Si", "Si", "Si", "Si", "Si", "Si", "Si", "Si", "Si", "Si", "Si", "Si", "Si", "Si", "Si", "Si", "Si", "Si", "Si", "Si", "Si", "Si", "Si", "Si", "Si", "Si", "Si", "Si", "Si", "Si", "Si", "Si", "Si", "Si", "Si", "Si", "Si", "Si", "Si", "Si", "Si", "Si", "Si", "Si", "Si", "Si", "Si", "Si", "Si", "Si", "Si", "Si", "Si", "Si", "Si", "Si", "Si", "Si", "Si", "Si", "Si", "Si", "Si", "Si", "Si", "Si", "Si", "Ir", "Ir", "Ir", "Ir", "Ir", "Si", "Si", "Ir", "Si", "Si", "Si", "Si", "Ir", "Ir", "Si", "Ir", "Ir", "Ir", "Ir", "Ir", "Ir", "Ir", "W", "W", "W", "W", "W", "W", "W", "W", "W", "W", "W", "W", "W", "W", "Ir", "Ir", "Ir", "Ir", "Ir", "Ir", "Ir", "Ir", "Ir", "Ir", "Ir", "Ir", "Ir", "Ir", "W", "W", "W", "W", "W", "W", "W"], "cartesian_positions_angstrom": [[-6.575, 11.358, -14.706], [-4.809, 6.399, -14.702], [-2.025, 5.856, -14.692], [0.704, 5.306, -14.633], [-9.216, 11.922, -14.574], [-3.675, 10.84, -14.604], [-0.411, 0.904, -14.526], [-0.182, 7.79, -14.072], [-2.918, 8.24, -13.981], [-1.226, 3.422, -13.892], [-7.248, 13.772, -13.853], [-8.373, 9.438, -13.867], [-5.635, 8.959, -13.892], [1.491, 2.828, -13.801], [-5.467, 11.041, -12.464], [-3.474, 5.983, -12.277], [-0.7, 5.74, -12.231], [-5.869, 5.751, -12.238], [-10.534, 12.129, -12.153], [2.084, 5.143, -12.117], [-7.755, 11.566, -12.072], [-2.788, 3.631, -12.059], [-8.502, 14.474, -11.924], [-4.726, 7.968, -11.963], [0.221, 3.664, -11.837], [-7.181, 7.773, -11.783], [-9.591, 9.646, -11.396], [-2.739, 8.031, -10.698], [-7.413, 9.782, -10.508], [0.004, 1.927, -10.372], [-7.805, 13.023, -10.193], [-3.783, 10.043, -10.127], [-3.773, 5.131, -10.044], [-0.116, 6.476, -10.028], [-9.595, 9.628, -8.97], [-1.926, 1.953, -8.944], [-5.754, 9.727, -8.848], [-9.7, 13.452, -8.854], [-1.947, 5.805, -8.709], [-1.85, 9.487, -8.767], [-5.768, 7.715, -7.574], [1.93, 3.882, -7.546], [-9.632, 11.515, -7.533], [-5.764, 11.618, -7.495], [-1.835, 3.812, -7.461], [-1.959, 7.677, -7.323], [-7.677, 7.7, -6.149], [-7.706, 11.552, -6.142], [-3.797, 3.836, -6.106], [-3.915, 7.697, -6.089], [-11.544, 11.536, -6.145], [0.056, 3.842, -6.106], [-7.693, 9.616, -4.76], [-7.693, 13.462, -4.76], [-3.846, 5.77, -4.76], [-3.846, 9.616, -4.76], [0.0, 1.923, -4.76], [0.0, 5.77, -4.76], [-5.77, 5.77, -3.4], [-5.77, 9.616, -3.4], [-1.923, 1.923, -3.4], [-1.923, 5.77, -3.4], [-9.616, 9.616, -3.4], [-9.616, 13.462, -3.4], [-5.77, 7.693, -2.04], [-5.77, 11.539, -2.04], [-1.923, 3.846, -2.04], [-1.923, 7.693, -2.04], [-9.616, 11.539, -2.04], [1.923, 3.846, -2.04], [-3.846, 3.846, -0.68], [-3.846, 7.693, -0.68], [-11.539, 11.539, -0.68], [0.0, 3.846, -0.68], [-7.693, 7.693, -0.68], [-7.693, 11.539, -0.68], [-3.846, 5.77, 0.68], [-3.846, 9.616, 0.68], [0.0, 1.923, 0.68], [0.0, 5.77, 0.68], [-7.693, 9.616, 0.68], [-7.693, 13.462, 0.68], [-1.923, 1.923, 2.04], [-1.923, 5.77, 2.04], [-9.616, 9.616, 2.04], [-9.616, 13.462, 2.04], [-5.77, 5.77, 2.04], [-5.77, 9.616, 2.04], [-1.923, 3.846, 3.4], [-1.923, 7.693, 3.4], [-9.616, 11.539, 3.4], [1.923, 3.846, 3.4], [-5.77, 7.693, 3.4], [-5.77, 11.539, 3.4], [-11.539, 11.539, 4.76], [0.0, 3.846, 4.76], [-7.693, 7.693, 4.76], [-7.693, 11.539, 4.76], [-3.846, 3.846, 4.76], [-3.846, 7.693, 4.76], [0.059, 1.933, 6.095], [-0.055, 5.766, 6.098], [-7.693, 9.62, 6.147], [-7.664, 13.473, 6.132], [-3.871, 5.764, 6.128], [-3.874, 9.606, 6.142], [-1.918, 1.948, 7.322], [-1.948, 9.572, 7.499], [-1.965, 5.752, 7.509], [-9.569, 13.493, 7.501], [-5.788, 9.588, 7.545], [-9.605, 9.688, 7.536], [1.998, 3.972, 8.721], [-1.986, 3.753, 8.77], [-5.78, 11.579, 8.848], [-5.795, 7.607, 8.906], [-1.956, 7.657, 8.901], [-9.572, 11.633, 8.966], [0.034, 3.856, 9.927], [-3.914, 11.435, 10.24], [0.001, 7.533, 10.237], [-3.874, 7.565, 10.3], [-0.027, 0.22, 10.216], [-7.618, 11.574, 10.315], [-0.211, 5.493, 11.551], [-8.362, 13.811, 11.501], [-7.63, 9.56, 11.55], [-4.25, 9.503, 11.606], [-3.578, 5.553, 11.616], [0.874, 2.63, 11.714], [-0.233, 0.7, 12.581], [-7.402, 12.026, 12.709], [-1.832, 5.034, 13.263], [-6.055, 9.521, 13.29], [0.905, 4.407, 13.469], [-5.456, 7.268, 13.549], [-2.381, 7.332, 13.545], [-8.801, 9.876, 13.605], [0.507, 6.872, 13.482], [-9.626, 12.135, 13.58], [-4.71, 11.398, 13.633], [-0.82, 2.792, 13.544], [-4.487, 5.098, 13.776], [-3.343, 9.482, 13.792], [-7.364, 14.12, 13.801], [0.531, 1.818, 15.308], [-3.904, 7.283, 15.506], [-1.11, 6.73, 15.496], [-6.698, 7.827, 15.536], [-8.285, 12.766, 15.499], [-2.212, 2.343, 15.49], [-5.639, 12.15, 15.653], [2.417, 3.715, 16.127], [-7.495, 10.258, 16.241], [-0.308, 4.276, 16.14], [-3.08, 4.823, 16.189], [-4.728, 9.726, 16.229], [-10.149, 10.856, 16.202], [-1.986, 9.204, 16.244], [-8.042, 8.09, 17.902], [-5.288, 7.559, 17.887], [-6.937, 12.486, 17.938], [-0.82, 2.086, 17.816], [-9.662, 13.05, 17.814], [0.227, 6.465, 17.861], [-2.523, 6.999, 17.859], [-3.36, 9.469, 18.606], [-4.437, 5.084, 18.574], [-6.113, 10.017, 18.631], [-7.741, 14.972, 18.529], [-8.856, 10.57, 18.594], [1.071, 4.0, 18.497], [-1.684, 4.533, 18.546], [-6.654, 7.824, 20.294], [-3.896, 7.281, 20.29], [-5.544, 12.234, 20.313], [0.506, 1.778, 20.217], [-8.29, 12.775, 20.276], [-2.251, 2.333, 20.22], [-1.163, 6.725, 20.246], [-4.676, 9.793, 21.029], [-1.998, 9.147, 20.983], [-7.47, 10.313, 21.042], [2.405, 3.693, 20.94], [-10.216, 10.861, 21.014], [-0.344, 4.246, 20.912], [-3.077, 4.811, 20.989]]}}, {"contact_face": "(001)", "contact_strains_percent": [3.6, -3.5], "area_angstrom2": 74.0, "formula": "Ir38Si80W24", "electron_barrier_eV": 0.56, "hole_barrier_eV": 0.56, "interface_energy_J_per_m2": 0.11, "depth_of_the_deepest_atom_whose_bonding_differs_from_the_bulks_angstrom": 6.8, "k_mesh": [4, 4, 1], "largest_force_eV_per_angstrom": 0.117, "relaxation_settled": true, "thickest_mixed_layer_angstrom": 2.8, "contact_atoms": 62, "contact_atoms_over_3.6_angstrom_from_the_semiconductors": 24, "structure_from_the_learned_potential": {"lattice_angstrom": [[3.846, 7.693, 0.0], [-7.693, 3.846, 0.0], [-0.835, -1.018, 32.877]], "species": ["W", "W", "W", "W", "W", "W", "Ir", "Ir", "Ir", "Ir", "Ir", "Ir", "Ir", "Ir", "Ir", "Ir", "Si", "Ir", "Ir", "Si", "Si", "Si", "Si", "Si", "Si", "Si", "Si", "Si", "Ir", "Si", "Si", "Si", "Si", "Si", "Si", "Si", "Si", "Si", "Si", "Si", "Si", "Si", "Si", "Si", "Si", "Si", "Si", "Si", "Si", "Si", "Si", "Si", "Si", "Si", "Si", "Si", "Si", "Si", "Si", "Si", "Si", "Si", "Si", "Si", "Si", "Si", "Si", "Si", "Si", "Si", "Si", "Si", "Si", "Si", "Si", "Si", "Si", "Si", "Si", "Si", "Si", "Si", "Si", "Si", "Si", "Si", "Si", "Si", "Si", "Si", "Ir", "Si", "Si", "Si", "Si", "Ir", "Si", "Si", "Ir", "Si", "Si", "Si", "Ir", "Ir", "Ir", "Ir", "Ir", "Ir", "Ir", "Ir", "Ir", "Ir", "W", "W", "W", "W", "W", "W", "W", "W", "W", "W", "W", "W", "Ir", "Ir", "Ir", "Ir", "Ir", "Ir", "Ir", "Ir", "Ir", "Ir", "Ir", "Ir", "W", "W", "W", "W", "W", "W"], "cartesian_positions_angstrom": [[-0.31, 1.969, -12.844], [-4.15, 3.934, -12.802], [-2.873, 6.466, -12.803], [2.236, 7.066, -12.806], [0.957, 4.509, -12.818], [-1.604, 9.1, -12.786], [-2.83, 1.659, -12.17], [-0.354, 6.795, -12.078], [-1.559, 4.256, -12.001], [-5.423, 6.125, -12.096], [-4.139, 8.711, -12.037], [-2.954, 11.324, -11.918], [-4.696, 2.648, -10.38], [0.331, 2.915, -10.223], [-3.476, 5.241, -10.18], [-2.241, 7.862, -10.104], [0.179, 8.194, -10.204], [1.431, 5.614, -10.327], [2.487, 8.295, -9.995], [-1.065, 5.811, -9.797], [-2.344, 3.008, -10.135], [-4.794, 7.358, -10.078], [-3.963, 10.098, -9.987], [-5.893, 4.832, -9.871], [-2.199, 9.915, -8.496], [0.975, 4.361, -8.439], [-2.54, 4.419, -8.01], [2.126, 8.062, -7.631], [-0.6, 5.68, -7.311], [-1.94, 7.743, -7.631], [-5.85, 4.441, -7.345], [-0.979, 2.538, -8.21], [-5.506, 6.832, -7.08], [0.128, 7.85, -6.351], [-3.918, 3.887, -6.159], [-3.667, 7.683, -6.057], [-7.72, 3.86, -6.093], [0.163, 3.744, -6.129], [0.0, 9.616, -4.76], [-3.846, 5.77, -4.76], [-3.846, 9.616, -4.76], [0.0, 1.923, -4.76], [0.0, 5.77, -4.76], [1.923, 5.77, -3.4], [-1.923, 1.923, -3.4], [-1.923, 5.77, -3.4], [-1.923, 9.616, -3.4], [-5.77, 5.77, -3.4], [1.923, 7.693, -2.04], [-1.923, 3.846, -2.04], [-1.923, 7.693, -2.04], [-5.77, 3.846, -2.04], [-5.77, 7.693, -2.04], [-3.846, 7.693, -0.68], [-7.693, 3.846, -0.68], [0.0, 3.846, -0.68], [0.0, 7.693, -0.68], [-3.846, 3.846, -0.68], [-3.846, 9.616, 0.68], [0.0, 1.923, 0.68], [0.0, 5.77, 0.68], [0.0, 9.616, 0.68], [-3.846, 5.77, 0.68], [-1.923, 5.77, 2.04], [-1.923, 9.616, 2.04], [-5.77, 5.77, 2.04], [1.923, 5.77, 2.04], [-1.923, 1.923, 2.04], [-1.923, 7.693, 3.4], [-5.77, 3.846, 3.4], [-5.77, 7.693, 3.4], [1.923, 7.693, 3.4], [-1.923, 3.846, 3.4], [0.0, 3.846, 4.76], [0.0, 7.693, 4.76], [-3.846, 3.846, 4.76], [-3.846, 7.693, 4.76], [-3.846, 11.539, 4.76], [0.025, 5.766, 6.106], [-0.127, 9.645, 6.06], [-3.711, 5.748, 6.166], [-3.87, 9.604, 6.174], [0.045, 1.921, 6.104], [-2.021, 1.965, 7.299], [1.872, 5.776, 7.537], [-5.665, 5.616, 7.446], [-1.946, 9.582, 7.557], [-1.772, 5.767, 7.603], [-5.79, 7.569, 8.748], [-1.806, 3.736, 8.812], [0.017, 2.023, 8.803], [1.547, 7.848, 8.729], [-1.388, 7.711, 8.967], [-6.332, 3.643, 9.06], [-2.771, 8.141, 10.757], [0.278, 8.264, 10.727], [0.076, 3.531, 10.74], [-4.819, 2.863, 10.828], [-3.821, 10.328, 11.03], [-1.132, 1.023, 10.801], [-3.75, 5.454, 10.934], [1.426, 6.048, 10.942], [-1.05, 5.722, 11.072], [-5.102, 7.669, 10.998], [-2.493, 3.33, 11.032], [-6.201, 5.067, 11.067], [-1.758, 9.266, 12.706], [-3.076, 6.777, 12.805], [-0.514, 2.268, 12.786], [2.016, 7.418, 12.858], [-4.374, 4.167, 12.914], [0.787, 4.788, 12.903], [-0.527, 7.038, 13.552], [-6.937, 3.823, 13.543], [-4.339, 9.002, 13.562], [-3.075, 1.944, 13.568], [-1.792, 4.514, 13.566], [-5.639, 6.415, 13.598], [-2.431, 8.023, 15.229], [1.411, 6.095, 15.24], [-3.713, 5.457, 15.252], [0.125, 3.526, 15.252], [-5.008, 2.885, 15.236], [-1.149, 0.962, 15.237], [0.126, 8.343, 15.949], [-3.716, 10.262, 15.949], [-1.151, 5.784, 15.95], [-4.995, 7.707, 15.962], [-2.435, 3.209, 15.946], [-6.285, 5.129, 15.957], [-1.797, 9.303, 17.699], [2.046, 7.369, 17.688], [-3.074, 6.746, 17.696], [0.766, 4.805, 17.699], [-4.354, 4.179, 17.684], [-0.515, 2.236, 17.689], [-0.519, 7.055, 18.397], [-4.363, 8.986, 18.425], [-1.795, 4.487, 18.397], [-5.638, 6.408, 18.408], [-3.075, 1.948, 18.39], [-6.921, 3.84, 18.408]]}, "structure_relaxed_in_r2scan": {"lattice_angstrom": [[3.846, 7.693, 0.0], [-7.693, 3.846, 0.0], [-0.772, -0.909, 32.87]], "species": ["W", "W", "W", "W", "W", "W", "Ir", "Ir", "Ir", "Ir", "Ir", "Ir", "Ir", "Ir", "Ir", "Ir", "Si", "Ir", "Ir", "Si", "Si", "Si", "Si", "Si", "Si", "Si", "Si", "Si", "Ir", "Si", "Si", "Si", "Si", "Si", "Si", "Si", "Si", "Si", "Si", "Si", "Si", "Si", "Si", "Si", "Si", "Si", "Si", "Si", "Si", "Si", "Si", "Si", "Si", "Si", "Si", "Si", "Si", "Si", "Si", "Si", "Si", "Si", "Si", "Si", "Si", "Si", "Si", "Si", "Si", "Si", "Si", "Si", "Si", "Si", "Si", "Si", "Si", "Si", "Si", "Si", "Si", "Si", "Si", "Si", "Si", "Si", "Si", "Si", "Si", "Si", "Ir", "Si", "Si", "Si", "Si", "Ir", "Si", "Si", "Ir", "Si", "Si", "Si", "Ir", "Ir", "Ir", "Ir", "Ir", "Ir", "Ir", "Ir", "Ir", "Ir", "W", "W", "W", "W", "W", "W", "W", "W", "W", "W", "W", "W", "Ir", "Ir", "Ir", "Ir", "Ir", "Ir", "Ir", "Ir", "Ir", "Ir", "Ir", "Ir", "W", "W", "W", "W", "W", "W"], "cartesian_positions_angstrom": [[-0.31, 1.948, -12.852], [-4.179, 3.894, -12.822], [-2.871, 6.446, -12.786], [2.238, 7.066, -12.81], [0.948, 4.49, -12.804], [-1.621, 9.063, -12.775], [-2.856, 1.636, -12.182], [-0.354, 6.762, -12.089], [-1.578, 4.207, -12.063], [-5.427, 6.093, -12.13], [-4.167, 8.69, -12.042], [-2.937, 11.298, -11.973], [-4.699, 2.637, -10.388], [0.338, 2.823, -10.249], [-3.472, 5.194, -10.183], [-2.256, 7.843, -10.11], [0.153, 8.169, -10.195], [1.449, 5.567, -10.302], [2.447, 8.248, -9.955], [-1.066, 5.793, -9.827], [-2.341, 2.964, -10.14], [-4.795, 7.302, -10.101], [-3.945, 10.065, -9.985], [-5.844, 4.797, -9.758], [-2.157, 9.888, -8.487], [0.98, 4.241, -8.486], [-2.512, 4.41, -8.014], [2.091, 8.049, -7.605], [-0.54, 5.655, -7.367], [-1.953, 7.717, -7.641], [-5.87, 4.504, -7.321], [-0.988, 2.493, -8.228], [-5.526, 6.848, -7.015], [0.111, 7.802, -6.332], [-3.922, 3.885, -6.174], [-3.66, 7.685, -6.054], [-7.726, 3.853, -6.098], [0.187, 3.804, -6.054], [0.0, 9.616, -4.76], [-3.846, 5.77, -4.76], [-3.846, 9.616, -4.76], [0.0, 1.923, -4.76], [0.0, 5.77, -4.76], [1.923, 5.77, -3.4], [-1.923, 1.923, -3.4], [-1.923, 5.77, -3.4], [-1.923, 9.616, -3.4], [-5.77, 5.77, -3.4], [1.923, 7.693, -2.04], [-1.923, 3.846, -2.04], [-1.923, 7.693, -2.04], [-5.77, 3.846, -2.04], [-5.77, 7.693, -2.04], [-3.846, 7.693, -0.68], [-7.693, 3.846, -0.68], [0.0, 3.846, -0.68], [0.0, 7.693, -0.68], [-3.846, 3.846, -0.68], [-3.846, 9.616, 0.68], [0.0, 1.923, 0.68], [0.0, 5.77, 0.68], [0.0, 9.616, 0.68], [-3.846, 5.77, 0.68], [-1.923, 5.77, 2.04], [-1.923, 9.616, 2.04], [-5.77, 5.77, 2.04], [1.923, 5.77, 2.04], [-1.923, 1.923, 2.04], [-1.923, 7.693, 3.4], [-5.77, 3.846, 3.4], [-5.77, 7.693, 3.4], [1.923, 7.693, 3.4], [-1.923, 3.846, 3.4], [0.0, 3.846, 4.76], [0.0, 7.693, 4.76], [-3.846, 3.846, 4.76], [-3.846, 7.693, 4.76], [-3.846, 11.539, 4.76], [-0.017, 5.751, 6.079], [-0.068, 9.633, 6.081], [-3.756, 5.746, 6.115], [-3.884, 9.623, 6.193], [0.026, 1.906, 6.119], [-2.01, 1.81, 7.441], [1.807, 5.75, 7.538], [-5.67, 5.561, 7.427], [-1.93, 9.574, 7.562], [-1.858, 5.678, 7.517], [-5.749, 7.579, 8.751], [-1.82, 3.69, 8.768], [0.104, 2.1, 8.82], [1.014, 7.715, 8.718], [-1.352, 7.582, 8.844], [-6.367, 3.698, 9.001], [-2.582, 8.181, 10.81], [0.307, 8.513, 10.92], [0.089, 3.715, 10.696], [-4.778, 2.97, 10.855], [-3.763, 10.381, 10.97], [-1.096, 1.082, 10.744], [-3.707, 5.577, 10.905], [1.536, 6.148, 10.821], [-0.928, 5.955, 11.01], [-4.956, 7.686, 10.952], [-2.445, 3.557, 11.01], [-6.131, 5.068, 11.017], [-1.715, 9.382, 12.786], [-3.001, 6.845, 12.849], [-0.434, 2.356, 12.742], [2.104, 7.479, 12.83], [-4.316, 4.273, 12.925], [0.85, 4.892, 12.833], [-0.439, 7.138, 13.53], [-6.884, 3.923, 13.517], [-4.289, 9.082, 13.542], [-2.984, 2.043, 13.519], [-1.706, 4.6, 13.542], [-5.582, 6.514, 13.553], [-2.371, 8.111, 15.224], [1.469, 6.185, 15.212], [-3.653, 5.553, 15.243], [0.193, 3.613, 15.212], [-4.943, 2.969, 15.225], [-1.09, 1.064, 15.206], [0.19, 8.431, 15.931], [-3.662, 10.348, 15.933], [-1.084, 5.868, 15.942], [-4.941, 7.794, 15.94], [-2.369, 3.306, 15.929], [-6.224, 5.213, 15.936], [-1.738, 9.383, 17.681], [2.1, 7.449, 17.665], [-3.018, 6.835, 17.682], [0.828, 4.891, 17.683], [-4.297, 4.261, 17.67], [-0.451, 2.327, 17.662], [-0.462, 7.136, 18.385], [-4.302, 9.078, 18.424], [-1.737, 4.572, 18.379], [-5.579, 6.492, 18.399], [-3.006, 2.03, 18.373], [-6.868, 3.93, 18.372]]}}], "notes_on_the_results": {"notes": ["in all of its cells the two crystals have mixed, so the interface isn't abrupt: the barrier there is that of the mixed layer found, and not of the contact's own crystal and face, and the interface energy includes the heat of that reaction, as far as this thin cell and short search let it go", "the search could add or remove atoms at the chemical potentials given, as if from a reservoir, and the interface energy includes what that gained; had the two crystals been their only source, with pure elements left over, the same cells would give 0.42 J/m², or less if those elements reacted in turn"]}, "run_times": ["structure search with the learned potential PET-MAD, 9 runs (142 to 193 atoms): 500 to 1,574 s each on 16 vCPUs (AMD EPYC, Intel Xeon).", "r²SCAN relaxation in our DFT code, 3 runs (142 to 187 atoms): 255 to 742 s each on 16 vCPUs (AMD EPYC).", "r²SCAN single point in our DFT code (154 atoms): 672 s on 16 vCPUs (AMD EPYC).", "r²SCAN single point in our DFT code, 2 runs (142 to 187 atoms): 203 to 243 s each on 16 vCPUs (AMD EPYC, Intel Xeon)."]}